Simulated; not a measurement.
{"formula": "ZrMnPt2", "space_group": "I4/mmm", "property": "magnetic ground state among collinear orders", "method": {"name": "r²SCAN", "program": "dft", "known_error": "On metals of V to Ni other than oxides and halides in our tests, it told rightly whether a magnet has a net moment or is an antiferromagnet in 82 of 96, made strong magnets' net moments 14% too large on average, and gave moments to 13 of 22 that have no magnetic order. Its competing phases and elements may have used any of our builds. Put on one zero, their energies agreed within 0.13 meV per atom in nine of ten, but about one magnetic run in fifty ended in another state."}, "notes": ["The moments are spins alone, and a site's is that within a sphere whose radius is about 0.4 of its atom's shortest bond.", "The values with spin–orbit coupling rest on a further run, with no atom moved and the spins started along c. All the others leave it out.", "Plain r²SCAN's moments in the antiferromagnetic metals that we tested were about right where the measured ones are large, but 1 to 2 μB too high where those are about 2 μB or less. Plain r²SCAN also gives moments, small or large, to many metals that have no magnetic order."], "caution": "Some of these results are doubtful; see the notes after them.", "values": {"magnetic_order": "antiferromagnetic", "kind_of_order_is_decided_in_this_method": true, "net_moment_μB_per_formula_unit": 0.0, "site_moments_μB": {"Zr": [0.13, -0.13], "Mn": [4.11, -4.11]}, "with_spin_orbit": {"sizes_of_spin_moments_μB": {"Mn": 4.09}}, "without_it_on_the_same_k_points": {"sizes_of_spin_moments_μB": {"Mn": 4.1}}, "list_of_orders": [{"order": "the ground state's order (spins opposed in none of the Mn–Mn pairs at 4.11 Å and all at 4.86 Å)", "energy_meV_per_magnetic_atom": -30}, {"order": "parallel spins", "energy_meV_per_magnetic_atom": 0}, {"order": "spins opposed in all of the Mn–Mn pairs at 4.11 Å and half at 4.86 Å", "energy_meV_per_magnetic_atom": 10.4}, {"order": "spins opposed in half of the Mn–Mn pairs at 4.11 Å and half at 4.86 Å", "energy_meV_per_magnetic_atom": 70}]}, "structure": {"cell": {"a": 4.124, "c": 7.765}, "sites": [["Zr", "2a", 0, 0, 0], ["Mn", "2b", 0, 0, 0.5], ["Pt", "4d", 0, 0.5, 0.25]], "relaxed_in": "r²SCAN", "starting_structure": "a calculated one from the Alexandria database"}, "ground_state": {"method": "r²SCAN", "program": "dft", "energy_above_hull_meV_per_atom": 74}, "notes_on_the_results": {"notes": ["By their coarse meshes of k-points, the list's energies can be several meV off.", "Spins are parallel out to 4.12 Å, and opposed in all of the Mn–Mn pairs at 4.86 Å and in none at 5.83 Å. The spins form alternating (001) layers, 3.9 Å apart.", "This is the lowest state found from four collinear starts. The list's distances and energies, per Mn, are from rougher runs with fewer k-points, on the structure relaxed from parallel spins. With the two compared states relaxed and with the full k-points, this state lies 28 meV per Mn below parallel spins."]}}